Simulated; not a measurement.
{"title": "Dissociative adsorption, on bare monoclinic ZrO₂(-111): Ti(NMe₂)₄ dissociates at its bond to NMe₂", "sort": "dissociative adsorption", "process": "Steps of this sort occur in chemical vapour and atomic layer deposition. These molecules and this surface are one of many combinations that were calculated for comparison, and need not be a working process.", "equation": "Ti(NMe₂)₄ → Ti(NMe₂)₃* + NMe₂*", "notation": "A star marks what is bound to the surface. NMe₂ is dimethylamido.", "surface": "bare monoclinic ZrO₂(-111)", "molecules": ["Ti(NMe₂)₄, tetrakis(dimethylamido)titanium (TDMAT)"], "series": [{"series": "on several surfaces: Ti(NMe₂)₄ dissociates at its bond to NMe₂", "what_changes": "the surface", "here": "bare monoclinic ZrO₂(-111)"}, {"series": "on bare monoclinic ZrO₂(-111): M(NMe₂)₄ dissociates at its bond to NMe₂", "what_changes": "the central atom M", "here": "Ti"}, {"series": "on bare monoclinic ZrO₂(-111): TiL₄ dissociates at its bond to L", "what_changes": "the ligand L", "here": "NMe₂"}, {"series": "on bare monoclinic ZrO₂(-111): Ti(NMe₂)₄ loses one NMe₂ after another, the first as it arrives from the gas", "what_changes": "the number of ligands already lost", "here": 0}], "method": {"slab": "The slab was cut from the bulk crystal, with 3 trilayers, of which the lowest is held. Its back is bare and relaxed. The cell has r²SCAN+rVV10's own lattice constants. For this record DFT relaxed all but the 36 held atoms of the slab's 108 (Zr₃₆O₇₂), in a periodic cell of 11.97 by 12.18 Å at 114° (1.33 nm²) that is 27.5 Å high. Any DFT that went into making the slab beforehand, as for its lattice constants, was done in our DFT code, another plane-wave PAW code.", "dft": "Plane-wave PAW DFT in VASP 6.6.1, with a cutoff of 500 eV, the Γ point alone, Gaussian smearing of 0.01 eV and a dipole correction. Each gas is one molecule in a box, at the same cutoff. The PAW datasets are VASP's C_GW_new, H_GW, N_GW_new, O_GW_new, Ti_sv_GW and Zr_sv_GW, whose projectors are applied in real space on slabs. Structures were converged on r²SCAN+rVV10's own forces, to 0.03 eV/Å unless a doubt says otherwise, by our optimiser, in which a learned potential only chooses the next point. Each energy is then a single point from a fresh start, with its total moment held at a whole number. Where a closed shell on a slab had orbitals that polarise easily, or a narrow gap, a start with opposed moments was tried too, and a triplet if that won, if the gap was narrow or, in r²SCAN+rVV10, if one atom had filled and empty levels close together. A molecule with a small gap was tried at other total moments. Other methods began from r²SCAN+rVV10's moments, and on a slab kept an open shell's total. The lowest state is given, and that search can miss a lower one. The values in HSE06-D3(BJ), rev-vdW-DF2 and RPBE are such single points on r²SCAN+rVV10's structures, and not those methods' own minima or saddles. RPBE has no dispersion term, so can put a state that dispersion binds, as it does a large adsorbed molecule, far too high. Short launches in RPBE start each run, seed its spins, and print the charges of r²SCAN+rVV10's orbitals, which they then hold still. Their energies and forces, of which VASP can warn, aren't used.", "search": "Paths were searched with the potential PET-MAD (PET-MAD-S 1.6, learned from r²SCAN without spin), with D3(BJ) added. From 16 choices of reacting atoms it relaxed 224 poses with the bonds half made, tried to climb from 32 of them to saddles, and drove the bonds from 20 other starts, and found 12 paths, repeats included. The choices were of these sorts: with the molecule's Ti brought to an O atom bonded to two Zr, and its N to a Zr atom bonded to six O, across the bond between those; with the molecule's Ti brought to an O atom bonded to two Zr, and its N to a Zr atom bonded to six O; with the molecule's Ti brought to an O atom bonded to three Zr, and its N to a Zr atom bonded to six O, across the bond between those; with the molecule's Ti brought to an O atom bonded to three Zr, and its N to a Zr atom bonded to six O; with the molecule's Ti brought to an O atom bonded to four Zr, and its N to a Zr atom bonded to six O; with the molecule's Ti brought to an O atom bonded to four Zr, and its N to a Zr atom bonded to six O, across the bond between those. A second learned potential made 179 further searches for saddles and relaxed 200 poses of the adsorbed gas. 5 of the lowest paths were then tried in DFT. The record gives one that runs downhill from the gas if there is one, and otherwise the lowest, preferring those without side reactions. Each saddle has a negative curvature in DFT, and was followed down on both sides. A lower path, or another reaction altogether, may exist. Any barrier between the gas and the path's start wasn't searched for in DFT.", "zero_point_terms": "They are harmonic, from the vibrations of 17 atoms at and around the reacting bonds, with all the others held. Each is for r²SCAN+rVV10's own states, and needn't suit a method whose value is between others. None is given for a value whose free molecule isn't wholly among those atoms. DFT's are from central differences of 0.03 Å, which soften the turning of an X–H, so that a free H₂'s or HF's reads up to about 200i cm⁻¹. "}, "known_errors": ["This sort of step missed our check against measurements. Against 2 measured activation energies of water's and methanol's sticking on Si(001), with zero-point terms added, r²SCAN+rVV10 was off by 0.45 eV on average (123% of their mean size), and too low in each. On the same structures the error was 0.27 eV (74%) in HSE06-D3(BJ), 0.33 eV (92%) in rev-vdW-DF2, 0.15 eV (40%) in RPBE. An apparent activation energy of sticking is only a rough measure of the saddle's energy from the gas. No precursor was checked. These checks, and any counts of repeated searches, are from calculations in our DFT code, another code. On our DFT code's structures for 81 cases, VASP's barriers and energies differed from that code's by a mean 0.016 eV in r²SCAN+rVV10 (1.4% of their mean size), by 0.009 eV or less in HSE06-D3(BJ) and RPBE (under 1%), and by 0.031 eV in rev-vdW-DF2 (3%). In the 38 quickest of 64 cases that were repeated whole, r²SCAN+rVV10's values differed by a median 0.013 eV (1%). But three of those searches ended with another path or site, and had values up to fourfold, or 1.5 eV, apart.", "In 97 random steps of this kind, searched with one potential, a second search with twice the tries found a path more than 0.1 eV lower, or one with no barrier, in 16, where barriers averaged 0.9 eV. Three slower ones hadn't ended, and neither search can find a mechanism that wasn't among its routes.", "In our DFT code, a finer k-mesh moved barriers and reaction energies by under 0.01 eV on average (under 1%), and by 0.17 eV at most.", "Energies are electronic ones, extrapolated to no smearing, with no zero-point, thermal or entropy terms and no spin–orbit coupling. They hold for this slab and coverage, and the slab's size wasn't varied for this case."], "doubts": ["Some of these results are doubtful; see the notes after them."], "reacting_bonds": {"site_and_mechanism": "with the molecule's Ti brought to an O atom bonded to two Zr, and its N to a Zr atom bonded to six O", "bonds_to_form": ["Ti109–O107", "N111–Zr93"], "bonds_to_break": ["Ti109–N111"]}, "outcome": "One saddle was found on the path.", "values": [{"quantity": "barrier", "definition": "The energy of the saddle less that of the adsorbed complex. The path itself starts 0.16 eV above the latter, and no barrier between those two was calculated.", "eV": {"r²SCAN+rVV10": 0.82, "HSE06-D3(BJ)": 0.8, "rev-vdW-DF2": 0.69, "RPBE": 0.08}, "agreement": "The slab's 3 methods with dispersion span 0.13 eV, or 16% of r²SCAN+rVV10's value.", "zero_point_term_to_add_eV": {"r²SCAN+rVV10": -0.01}}, {"quantity": "saddle's energy from the gas", "definition": "The energy of the saddle less that of the reactants apart. It's negative where the saddle lies below the gas's level.", "eV": {"r²SCAN+rVV10": -2.22, "HSE06-D3(BJ)": -2.43, "rev-vdW-DF2": -1.82, "RPBE": 0.81}, "agreement": "The slab's 3 methods with dispersion agree on the sign, and span 0.61 eV, or 27% of r²SCAN+rVV10's value. RPBE, without dispersion, has the opposite sign to r²SCAN+rVV10."}, {"quantity": "reverse barrier", "definition": "The energy of the saddle less that of the path's end.", "eV": {"r²SCAN+rVV10": 0.03, "HSE06-D3(BJ)": 0.1, "rev-vdW-DF2": 0.05, "RPBE": 0.23}, "agreement": "The slab's 3 methods with dispersion span 0.07 eV.", "zero_point_term_to_add_eV": {"r²SCAN+rVV10": -0.01}}, {"quantity": "largest rise", "definition": "Each method's own largest rise from one state to a later one, between the reactants and the products, among the states that it calculated. In r²SCAN+rVV10 it's from the adsorbed complex to the saddle.", "eV": {"r²SCAN+rVV10": 0.82, "HSE06-D3(BJ)": 0.8, "rev-vdW-DF2": 0.69, "RPBE": 0.81}, "agreement": "The slab's 3 methods with dispersion span 0.13 eV, or 16% of r²SCAN+rVV10's value.", "zero_point_term_to_add_eV": {"r²SCAN+rVV10": -0.01}}, {"quantity": "adsorption energy", "definition": "The energy of the adsorbed complex less that of the reactants apart. It's negative where the gas binds, before it reacts. Only places near the reacting sites were searched.", "eV": {"r²SCAN+rVV10": -3.03, "HSE06-D3(BJ)": -3.23, "rev-vdW-DF2": -2.51, "RPBE": 0.73}, "agreement": "The slab's 3 methods with dispersion agree on the sign, and span 0.72 eV, or 24% of r²SCAN+rVV10's value. RPBE, without dispersion, has the opposite sign to r²SCAN+rVV10."}, {"quantity": "reaction energy", "definition": "The energy of the path's end less that of the reactants apart. It's negative where the step releases energy. The product is the minimum in which this path ends, and may not be the lowest.", "eV": {"r²SCAN+rVV10": -2.24, "HSE06-D3(BJ)": -2.53, "rev-vdW-DF2": -1.86, "RPBE": 0.58}, "agreement": "The slab's 3 methods with dispersion agree on the sign, and span 0.67 eV, or 30% of r²SCAN+rVV10's value. RPBE, without dispersion, has the opposite sign to r²SCAN+rVV10."}, {"quantity": "reaction energy to the lowest product found", "definition": "The same equation's energy, to the lowest product of a separate search over sites and conformers, which a learned potential proposed and DFT relaxed. No path to that product was calculated. This case's series take this value. Its route or site, before it relaxed: with the molecule's Ti brought to an O atom bonded to two Zr, and its N to a Zr atom bonded to six O. In it Zr92 is bonded to N111, O104, O85, O95, O102, O80 and O71; O107 is bonded to Ti109, Zr83 and Zr97; Ti109 is bonded to O107, N129, N138, N120 and O100; N111 is bonded to C112, C110 and Zr92.", "eV": {"r²SCAN+rVV10": -3.58, "HSE06-D3(BJ)": -3.91, "rev-vdW-DF2": -3.12, "RPBE": -0.25}, "agreement": "The slab's 3 methods with dispersion agree on the sign, and span 0.79 eV, or 22% of r²SCAN+rVV10's value. RPBE, without dispersion, has the same sign as r²SCAN+rVV10."}], "notes": ["Where two minima follow each other on the path, the saddle between them wasn't located. They can differ in conformation or in bonding.", "No rate is given, since the barrier or the vibrations that were calculated don't support one.", "HSE06-D3(BJ)'s exact exchange is on VASP's coarser grid (PRECFOCK = Fast). "], "states": {"about": "All of these are r²SCAN+rVV10's, unless a key names another method. An atom's number is its place in the cell, and a bonded neighbour is any atom within about 1.3 times the sum of the covalent radii, which at a saddle can be a mere contact. Energies count from the surface before the step, with any arriving gas far away. An imaginary wavenumber is from DFT's curvature along a direction that the optimiser's model gave, so its size is roughly a lower limit. A slab's gap and edges are those of the whole thin slab at its k-points, surface states and underside included, so they aren't the material's own. Where a molecule has no bound empty level, its LUMO is a state of its box. The dipole is the whole cell's, and is positive where its positive end is on top. Bader's charges are from VASP's smooth valence density, in basins that critic2 found, and in tests lay up to 0.23 e from those of our DFT code (about 6% of Si's, and 10% of H's). ", "in_order": [{"state": "the surface before the step", "is": "a minimum", "bonded_neighbours_Å": {"Zr93": "O72 2.02, O105 2.08, O86 2.11, O96 2.17, O81 2.24, O100 2.24", "O107": "Zr97 1.98, Zr83 1.98"}, "bader_charges_e": {"Zr93": 2.64, "O107": -1.21}, "gap_eV": {"r²SCAN+rVV10": 4.16, "HSE06-D3(BJ)": 5.25}, "band_edges_from_the_vacuum_eV": {"r²SCAN+rVV10": {"highest_filled": -6.88, "lowest_empty": -2.72}, "HSE06-D3(BJ)": {"highest_filled": -7.57, "lowest_empty": -2.32}}, "dipole_e_Å": 0.0}, {"state": "the arriving gas", "is": "a molecule of TiC₈H₂₄N₄", "lengths_Å": {"Ti109–N111": 1.91}, "bonded_neighbours_Å": {"Ti109": "N138 1.91, N111 1.91, N120 1.91, N129 1.91", "N111": "C112 1.44, C110 1.45, Ti109 1.91"}, "bader_charges_e": {"Ti109": 2.04, "N111": -1.26}, "homo_lumo_gap_eV": {"r²SCAN+rVV10": 3.45, "HSE06-D3(BJ)": 4.54}}, {"state": "the adsorbed complex", "is": "a minimum off the path, the lowest that was found with the gas whole, which may lie at another site", "energy_eV": -3.03, "lengths_Å": {"Ti109–N111": 1.92, "N138–Zr97": 2.28, "Ti109–O107": 2.06}, "bonded_neighbours_Å": {"Zr97": "O94 2.09, O73 2.10, O76 2.17, O107 2.18, O103 2.19, O100 2.35, N138 2.28", "O107": "Ti109 2.06, Zr83 2.09, Zr97 2.18", "Ti109": "N111 1.92, N129 1.95, N138 2.13, N120 2.20, O107 2.06, O100 2.30", "N111": "C110 1.45, C112 1.45, Ti109 1.92", "N138": "C137 1.46, C139 1.46, Ti109 2.13, Zr97 2.28"}, "bader_charges_e": {"Zr97": 2.64, "O107": -1.29, "Ti109": 2.16, "N111": -1.21, "N138": -1.29, "sum over the atoms from the gas": 0.07}, "gap_eV": {"r²SCAN+rVV10": 2.3, "HSE06-D3(BJ)": 3.42}, "dipole_e_Å": 0.52, "other_bonds_since_the_reactants": "Zr93–N120, Zr97–N138 and O100–Ti109 formed"}, {"state": "the path's start", "is": "a minimum", "energy_eV": -2.87, "lengths_Å": {"Ti109–O107": 2.07, "N111–Zr93": 2.35, "Ti109–N111": 2.2}, "other_bonds_since_the_reactants": "Zr97–N129 and O100–Ti109 formed"}, {"state": "intermediate 1", "is": "a minimum", "energy_eV": -2.4, "lengths_Å": {"Ti109–O107": 1.96, "N111–Zr93": 2.4, "Ti109–N111": 2.28}, "other_bonds_since_the_reactants": "Zr97–N129 formed"}, {"state": "the saddle", "is": "a saddle", "energy_eV": -2.22, "lengths_Å": {"Ti109–O107": 1.84, "N111–Zr93": 2.17, "Ti109–N111": 3.03}, "angles_deg": {"N111–Ti109–O107": 85, "Ti109–N111–Zr93": 111}, "bonded_neighbours_Å": {"Zr93": "O86 2.13, O105 2.14, O96 2.20, O72 2.27, O100 2.28, O81 2.29, N111 2.17", "O107": "Ti109 1.84, Zr83 2.13, Zr97 2.26", "Ti109": "O107 1.84, N120 1.92, N138 1.92, N129 2.00", "N111": "C112 1.45, C110 1.46, Zr93 2.17"}, "bader_charges_e": {"Zr93": 2.65, "O107": -1.25, "Ti109": 2.08, "N111": -1.26, "sum over the atoms from the gas": 0.03}, "gap_eV": {"r²SCAN+rVV10": 2.33, "HSE06-D3(BJ)": 3.38}, "dipole_e_Å": 0.66, "other_bonds_since_the_reactants": "Zr97–N129 formed"}, {"state": "the path's end", "is": "a minimum", "energy_eV": -2.24, "lengths_Å": {"Ti109–O107": 1.82, "N111–Zr93": 2.1, "Ti109–N111": 3.63}, "bonded_neighbours_Å": {"Zr93": "N111 2.10, O86 2.14, O105 2.15, O96 2.19, O81 2.29, O72 2.31, O100 2.32", "O107": "Ti109 1.82, Zr83 2.15, Zr97 2.29", "Ti109": "O107 1.82, N120 1.90, N138 1.91, N129 1.98", "N111": "C112 1.44, C110 1.45, Zr93 2.10"}, "bader_charges_e": {"Zr93": 2.63, "O107": -1.25, "Ti109": 2.08, "N111": -1.27, "sum over the atoms from the gas": 0.06}, "gap_eV": {"r²SCAN+rVV10": 2.08, "HSE06-D3(BJ)": 3.15}, "dipole_e_Å": 0.75, "other_bonds_since_the_reactants": "Zr97–N129 formed"}]}, "structures": {"about": "Positions in Å of the reacting groups and the atoms that hold them, with the vacuum along +z. The slab is periodic in its plane, so two bonded atoms may be printed a cell apart. The minima and saddles are r²SCAN+rVV10's.", "the path's start": "O72 -1.14 6.61 11.65; O81 -3.15 7.48 12.94; Zr83 2.07 9.22 13.32; O86 0.85 7.57 13.30; Zr93 -1.10 6.98 13.75; O96 0.10 5.20 13.72; Zr97 -0.61 11.10 13.96; O100 -1.73 9.10 14.44; O105 -2.35 5.39 14.36; O107 0.85 9.77 14.91; Ti109 -0.48 9.15 16.37; C110 -0.81 6.06 16.76; N111 -0.12 7.03 15.89; C112 1.29 6.70 16.02; H113 -0.56 5.03 16.45; H114 -0.48 6.16 17.80; H115 -1.89 6.18 16.71; H116 1.62 6.73 17.07; H117 1.94 7.40 15.48; H118 1.49 5.65 15.71; C119 0.40 9.83 19.16; N120 0.75 9.37 17.83; C121 2.19 9.40 17.66; H122 0.96 10.75 19.40; H123 -0.66 10.06 19.24; H124 0.66 9.09 19.93; H125 2.49 9.15 16.64; H126 2.69 8.71 18.36; H127 2.58 10.41 17.88; C128 0.02 12.11 16.82; N129 -0.96 11.22 16.20; C130 -2.29 11.66 16.63; H131 1.03 11.81 16.56; H132 -0.08 12.11 17.92; H133 -0.13 13.15 16.49; H134 -3.08 11.22 16.01; H135 -2.49 11.36 17.67; H136 -2.40 12.74 16.55; C137 -3.50 8.67 16.84; N138 -2.13 8.67 17.31; C139 -2.15 8.09 18.65; H140 -3.62 9.31 15.96; H141 -3.85 7.66 16.56; H142 -4.19 9.06 17.60; H143 -1.14 7.89 19.01; H144 -2.65 8.76 19.37; H145 -2.70 7.14 18.66", "the saddle": "O72 -1.10 6.64 11.67; O81 -3.17 7.46 12.95; Zr83 2.16 9.17 13.27; O86 0.91 7.58 13.59; Zr93 -1.13 7.05 13.90; O96 0.11 5.23 13.83; Zr97 -0.65 11.03 13.96; O100 -1.79 9.20 14.27; O105 -2.36 5.37 14.37; O107 1.05 9.91 14.93; Ti109 0.54 9.88 16.70; C110 -1.92 7.03 16.76; N111 -0.68 7.19 16.02; C112 0.33 6.33 16.61; H113 -2.19 5.97 16.89; H114 -1.87 7.48 17.77; H115 -2.77 7.49 16.24; H116 0.41 6.49 17.69; H117 1.32 6.55 16.18; H118 0.13 5.26 16.44; C119 2.01 11.63 18.62; N120 1.85 11.18 17.25; C121 2.74 11.89 16.38; H122 1.79 12.71 18.70; H123 1.35 11.10 19.29; H124 3.05 11.50 18.96; H125 2.72 11.43 15.40; H126 3.78 11.87 16.75; H127 2.47 12.97 16.30; C128 -0.87 12.48 17.01; N129 -1.00 11.12 16.46; C130 -2.33 10.62 16.81; H131 0.04 12.95 16.64; H132 -0.82 12.45 18.11; H133 -1.73 13.09 16.72; H134 -2.42 9.55 16.59; H135 -2.54 10.77 17.88; H136 -3.12 11.16 16.26; C137 -0.16 8.79 19.40; N138 0.79 8.86 18.32; C139 2.08 8.31 18.67; H140 -1.10 9.28 19.13; H141 -0.41 7.75 19.67; H142 0.22 9.28 20.31; H143 2.77 8.39 17.83; H144 2.52 8.84 19.52; H145 2.01 7.24 18.94", "the path's end": "O72 -1.09 6.64 11.67; O81 -3.16 7.46 12.97; Zr83 2.16 9.18 13.28; O86 0.92 7.59 13.67; Zr93 -1.13 7.03 13.95; O96 0.11 5.22 13.82; Zr97 -0.66 11.04 13.96; O100 -1.78 9.22 14.31; O105 -2.38 5.33 14.35; O107 1.11 9.99 14.97; Ti109 0.72 10.20 16.74; C110 -2.04 6.89 16.79; N111 -0.81 6.99 16.02; C112 0.24 6.23 16.65; H113 -2.35 5.84 16.94; H114 -1.94 7.36 17.78; H115 -2.88 7.37 16.27; H116 0.31 6.46 17.72; H117 1.21 6.47 16.20; H118 0.09 5.14 16.56; C119 2.04 11.98 18.70; N120 1.92 11.55 17.33; C121 2.81 12.26 16.45; H122 1.77 13.04 18.81; H123 1.38 11.40 19.35; H124 3.07 11.86 19.07; H125 2.83 11.73 15.49; H126 3.84 12.27 16.83; H127 2.52 13.31 16.29; C128 -1.00 12.60 17.00; N129 -0.95 11.23 16.49; C130 -2.16 10.52 16.91; H131 -0.15 13.18 16.62; H132 -0.95 12.61 18.10; H133 -1.93 13.09 16.70; H134 -2.07 9.45 16.71; H135 -2.36 10.67 17.98; H136 -3.05 10.90 16.37; C137 0.10 8.80 19.33; N138 0.95 8.97 18.18; C139 2.26 8.40 18.34; H140 -0.87 9.30 19.18; H141 -0.12 7.74 19.53; H142 0.56 9.22 20.24; H143 2.88 8.60 17.46; H144 2.78 8.83 19.21; H145 2.22 7.31 18.48"}, "notes_on_the_results": {"doubts": ["Intermediate 1 lies 0.47 eV above the path's start. No path up to it was converged, so a higher saddle may lie there."]}, "run_times": ["search for the step's paths with the learned potential PET-MAD and D3(BJ) (145 atoms): 5,092 s on 16 vCPUs (Intel Xeon).", "first guesses at the step's saddles with the learned potential PET-MAD and D3(BJ) (145 atoms): 917 s on 16 vCPUs (AMD EPYC).", "searches for saddles and their ends with a learned potential, and not DFT, 3 runs (145 atoms): 39 to 332 s each on one shared H100.", "turning groups about their bonds, with no energies: 4 s on 4 vCPUs (AMD EPYC).", "relaxations with a learned potential, and not DFT, 2 runs (145 atoms): 79 to 85 s each on one shared H100.", "checks of the proposed structures with the learned potential PET-MAD and D3(BJ), 2 runs (145 atoms): 39 to 540 s each on 8 vCPUs (AMD EPYC).", "r²SCAN+rVV10 relaxation in VASP, with the learned potential PET-MAD choosing the steps, 6 runs (108 to 145 atoms): 532 to 1,169 s each on 32 vCPUs (AMD EPYC, Intel Xeon).", "r²SCAN+rVV10 single point in VASP, after a rough start in RPBE, 10 runs (108 to 145 atoms): 525 to 3,012 s each on 32 vCPUs (AMD EPYC, Intel Xeon).", "r²SCAN+rVV10 relaxation of a molecule in VASP, with the learned potential PET-MAD choosing the steps, 2 runs (37 atoms): 984 to 5,798 s each on 8 vCPUs (AMD EPYC).", "r²SCAN+rVV10 single point of a molecule in VASP, after a rough start in RPBE (37 atoms): 748 s on 8 vCPUs (AMD EPYC).", "r²SCAN+rVV10 search for saddles and their ends in VASP, with the learned potential PET-MAD choosing the steps (145 atoms): 26,759 s on 32 vCPUs (AMD EPYC).", "search for the lowest product with the learned potential PET-MAD and D3(BJ) (145 atoms): 731 s on 16 vCPUs (AMD EPYC).", "rev-vdW-DF2 single point in VASP, after a rough start in RPBE, 5 runs (108 to 145 atoms): 338 to 1,491 s each on 16 vCPUs (AMD EPYC, Intel Xeon).", "RPBE single point in VASP, after a rough start in RPBE, 5 runs (108 to 145 atoms): 245 to 1,082 s each on 16 vCPUs (AMD EPYC, Intel Xeon).", "HSE06-D3(BJ) single point in VASP, after a rough start in RPBE, 5 runs (108 to 145 atoms): 1,000 to 8,509 s each on 32 vCPUs (AMD EPYC, Intel Xeon).", "rev-vdW-DF2 single point of a molecule in VASP, after a rough start in RPBE (37 atoms): 2,376 s on 8 vCPUs (Intel Xeon).", "RPBE single point of a molecule in VASP, after a rough start in RPBE (37 atoms): 480 s on 8 vCPUs (Intel Xeon).", "HSE06-D3(BJ) single point of a molecule in VASP, after a rough start in RPBE (37 atoms): 142 s on 8 vCPUs (Intel Xeon).", "r²SCAN+rVV10 force constants by finite differences in VASP, 4 runs (108 to 145 atoms): 8,987 to 19,422 s each on 32 vCPUs (AMD EPYC, Intel Xeon).", "r²SCAN+rVV10 force constants by finite differences in VASP (37 atoms): 5,298 s on 8 vCPUs (Intel Xeon)."]}